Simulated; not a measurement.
{"formula": "LaSbS2Br2", "space_group": "P2_1/c", "property": "a calculation that gave no result", "of": "the band gap in LAK, TASK, mTASK or HLE17, semilocal stand-ins for a hybrid", "method": {"name": "a meta-GGA made for gaps, starting from the crystal as relaxed in r²SCAN+rVV10", "program": "VASP 6.6.1", "settings": {"functional": "HLE17"}, "in_general": "Each meta-GGA is self-consistent on the ground state's structure and magnetic order, without spin–orbit coupling. Against measured gaps, our mean signed errors for s–p semiconductors and for insulators over 4.5 eV were: TASK +0.1 and −0.5 eV, mTASK +0.4 and +0.5, LAK −0.2 and −2.4, HLE17 −0.3 and −1.7, and r²SCAN −0.6 and −2.5. All were low for oxides with empty d shells, and TASK averaged −0.7 in oxides and fluorides. VASP gives the levels, and our own scripts find the band edges. Any check in GPAW calls Libxc through a wrapper of our own for LAK and HLE17, and makes some of its PAW files afresh."}, "notes": ["Its times may leave out other runs that it had begun."], "structure": {"cell": {"a": 8.796, "b": 9.226, "c": 17.235, "beta": 104.43}, "sites": [["La", "4e", 0.1125, 0.1307, 0.2354], ["La", "4e", 0.3775, 0.6239, 0.256], ["Sb", "4e", 0.2277, 0.6584, 0.9462], ["Sb", "4e", 0.2328, 0.0464, 0.9569], ["S", "4e", 0.0287, 0.6498, 0.4492], ["S", "4e", 0.1613, 0.6699, 0.8017], ["S", "4e", 0.1644, 0.0703, 0.8121], ["S", "4e", 0.4262, 0.6481, 0.4483], ["Br", "4e", 0.0532, 0.617, 0.1261], ["Br", "4e", 0.3375, 0.5668, 0.6573], ["Br", "4e", 0.3419, 0.1801, 0.6647], ["Br", "4e", 0.4223, 0.1208, 0.3685]], "relaxed_in": "r²SCAN+rVV10", "starting_structure": "a measured one from the Crystallography Open Database"}, "notes_on_the_results": {"notes": ["It was stopped before it finished."]}, "run_times": {"this_calculation": ["VASP, HLE17 ground state and band-edge search, unfinished (48 atoms, 12 k-points): 7.5 h on 16 vCPUs (AMD EPYC)."]}}